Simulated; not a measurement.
{"formula": "Mg3AgGa4", "space_group": "Immm", "property": "Bader charges", "method": {"name": "r²SCAN, with Bader's analysis of the density", "program": "our DFT code", "known_error": "In our tests on over 100 crystals, our DFT code's and VASP's mean charges of an element differed by 0.01 e in the median, and by about 0.3 e at most, in perchlorates, where our DFT code's match a calculation with all the electrons."}, "notes": ["Sites are numbered by element in the order of the structure's list, and are given only where an element's atoms differ by 0.05 e or more.", "A Bader charge is not an oxidation state: in a salt it's usually smaller, and in an alloy it also counts how the atoms share the space.", "Our own script averages the atoms' charges, and gives any maximum of the density on a bond between two like atoms of a non-metal or metalloid to those atoms.", "Electrons between the atoms, as in an electride, count as an atom's unless the density has a maximum there."], "values": {"mean_charges_e": {"Mg": 1.52, "Ag": -0.58, "Ga": -0.99}, "charges_of_unlike_sites_e": {"Mg1": 1.57, "Mg2": 1.49}, "mean_basin_volumes_Å3": {"Mg": 7.0, "Ag": 23.1, "Ga": 26.6}}, "structure": {"cell": {"a": 3.11, "b": 5.463, "c": 17.722}, "sites": [["Mg", "2a", 0, 0, 0], ["Mg", "4j", 0.5, 0, 0.2653], ["Ag", "2c", 0.5, 0.5, 0], ["Ga", "8l", 0, 0.2589, 0.3753]], "relaxed_in": "r²SCAN", "starting_structure": "a calculated one from the Alexandria database"}, "ground_state": {"method": "r²SCAN", "program": "our DFT code", "energy_above_hull_meV_per_atom": 97, "magnetic_order": "none"}, "run_times": {"this_property": ["Our DFT code, r²SCAN single point with Bader charges (8 atoms, 784 k-points): 29 s on 4 vCPUs (AMD EPYC)."]}}